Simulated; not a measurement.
{"subject": "A step of wet etching: the Si–H bond of Si(SiH₃)F₂–H, attacked in water by HF₂⁻ with NH₄⁺, with 3 further water molecules", "context": "The cluster is a free molecule that stands for one site of silicon, with no lattice to hold it. The etchant is met in buffered HF. Clusters and etchants are crossed systematically, so this needn't be a workable etch, and one step's rate isn't a film's etch rate.", "cluster_smiles": "F[Si:1](F)([SiH3])[H:2]", "etchant_smiles": "[F-:3].F.[NH4+]", "numbered_atoms": "1 is the centre, 2 leaves it, and 3 or an atom like it attacks. Protons on N, O, S and halogens are free to move, so the names are of the starting forms.", "total_charge": 0, "method": {"search": "A learned potential (OrbMol-v2), with a correction for the solvent that we fitted to DFT, searched at random for the complexes, intermediates and saddles, with protons passing directly or by way of the other molecules. It kept only paths on which the named etchant breaks the named bond, though a water may bind the centre too, and which leave the cluster's other bonds whole. So an attack by another of the molecules, on another bond or on a capping group may be faster. Most of that search ran on a quicker network that we taught to copy the potential, which then refined the lowest. All structures are closed shells, so no path by way of radicals, or of the solid's own electrons and holes, was searched.", "structures_and_vibrations": "B3LYP-D4 in PySCF, in a C-PCM continuum of water with SMD's radii (but at least 2 Å for metals), then converged the lowest candidates, followed each saddle downhill to both its ends by relaxations in short steps, and gave the vibrations, by differences of its forces. Its basis is def2-SVP on H to F, and def2-TZVP on heavier atoms without the main groups' f functions, with diffuse functions on N, chalcogens and halogens. Every structure, vibration and energy here is from DFT or beyond. ", "energies": "Final energies are single points by PySCF, in the def2-TZVPD basis with density fitting, in SMD's continuum of water at 25 °C, with SMD18's radii for Br and I and at least 2 Å for each metal. Elements past Kr have def2's scalar-relativistic core potentials, and there is no other relativity, no spin–orbit coupling and no counterpoise correction. The second continuum is C-PCM, with 1.2 times the van der Waals radii (1.32 Å for H, and at least 2.4 Å for metals) and no surface tensions. The values in a vacuum are on the same structures. There most ions with two or more negative charges don't bind their last electrons, which only the basis holds in. CCSD(T) is a composite estimate of its basis limit in a vacuum, with ωB97M-V's solvation energy added: Hartree–Fock in quadruple zeta, MP2's correlation extrapolated from triple and quadruple zeta (both by PySCF), and Psi4's DLPNO-CCSD(T) less its local MP2 in triple zeta, with its normal cut-offs, but for a tight one on pairs and looser ones on triples. The bases are jun-cc-pV(n+d)Z for H, B to F and Al to Cl, cc-pwCVnZ for the d block, and aug-cc-pwCVnZ less its highest diffuse shell for the heavier p block, with core potentials from Cu on. The d block's outer cores and the heavier p block's d shells are correlated, and other cores are frozen. On 14 small reactions of ours, the local approximation was 0.014 eV (0.6% of their mean size) from canonical CCSD(T) on average, and at most 0.04 eV (3%), and bound every complex a little too weakly.", "charges_and_bond_orders": "Charges, Wiberg's bond orders (both in intrinsic atomic orbitals) and frontier levels are ωB97M-V's in SMD. Atoms are numbered by their lines in that point's own structure, and angles are in degrees.", "free_energies": "A free energy adds to each method's energy the zero-point and thermal terms of a rigid rotor and harmonic oscillator, with Grimme's free-rotor entropy for soft modes, at 1 mol/L. Each state is the lowest arrangement that was found for it, with no symmetry number or entropy of conformers, so values are for one bond. Changes of conformer and of hydrogen bonds, the moves of protons away from an intermediate's centre or within the reactants' and products' complexes, and a metal's uptake of water are all taken to be fast.", "barriers_and_rates": "The barrier is the largest rise in free energy along the path, from the separate reactants, their complex, or any intermediate that is reached before that rise's top. B3LYP-D4, with estimated thermal terms, judges which minima off the path are so reached. But where such a minimum seemed deep enough to raise the barrier, and its way in lay within about 30 kJ/mol of that top, ωB97M-V at 25 °C settles it for all methods. Every method's barrier is along the path that is lowest by ωB97M-V, which needn't be its own lowest. Rates are Eyring's, with no tunnelling or recrossing. The continuum is that of pure water at 25 °C at every temperature, which is a rough stand-in for a hot or concentrated bath, and its own entropy is counted in the energy. Bringing molecules together costs a gas's entropy here, so a barrier from the separate reactants probably grows too fast with temperature, by roughly 15 kJ/mol in 100 K, and these rates give no reliable activation energy."}, "known_errors": "These calculations missed their check against measurements, in every method. On 31 measured rates of molecules in water, ωB97M-V's barriers are 13 kJ/mol (17%) off on average, which is over a hundredfold in rate. It orders 49 of 53 clearly different pairs of molecules' rates rightly, but its differences are about as far off as the measured ones are large. Against 19 etch rates of Si, Ge and their compounds, each taken as one site's barrier, it's 27 kJ/mol (30%) off, and orders only 16 of 21 clear pairs rightly, so it doesn't predict selectivities. Its 22 activation energies are 30 kJ/mol (51%) too low on average. No molecule tested an oxidation, fluoride's attack on Si, or any bond of Si or Ge but Si–O, and nothing tested HfO₂, ZrO₂, a low-k film or any III–V compound but AlN. For Si–Si and Si–H bonds, ωB97M-V's barriers are 4 kJ/mol (5%) off on average against five etch rates of silicon, in baths with no oxidant. In our own tests, three new searches in place of the one, with an earlier and less thorough way of following them up, moved 102 barriers by 4 kJ/mol (6%) on average, 13 of them by over 10, and by at most 26. Converging and vibrating the structures again in a triple-zeta basis on every atom moved 21 smaller cases' barriers by 1.2 kJ/mol (1.4%) on average, and by at most 4. The forces leave out the grid's response. Adding it, on a finer grid, moved 34 structures' free energies by 0.3 kJ/mol on average (0.4% of a typical barrier), and by at most 3.", "separate_reactants": {"about": "The zero of every level is the cluster alone at 1 mol/L, and the etchant together with its waters at 1 mol/L, each in the continuum. That leaves out the coming together of HF₂⁻ and NH₄⁺ from a dilute bath, whose free energy is +11 kJ/mol by ωB97M-V at 1 mol/L, from three waters round each.", "cluster": {"centre": "Si2", "centre's_charge": 1.35, "centre's_neighbours": [{"atoms": "Si2–H5", "group": "H, which leaves", "length_ang": 1.476, "bond_order": 0.89, "charge": -0.18}, {"atoms": "Si2–F1", "group": "F", "length_ang": 1.621, "bond_order": 0.63, "charge": -0.59, "hydrogen_bonds_accepted": 0, "angle_from_the_leaving_atom": 107}, {"atoms": "Si2–F3", "group": "F", "length_ang": 1.621, "bond_order": 0.63, "charge": -0.59, "hydrogen_bonds_accepted": 0, "angle_from_the_leaving_atom": 107}, {"atoms": "Si2–Si4", "group": "SiH₃", "length_ang": 2.346, "bond_order": 0.95, "charge": 0.35, "angle_from_the_leaving_atom": 119}], "highest_filled_eV": -10.514, "lowest_empty_eV": 1.002}, "etchant_with_its_waters": {"molecules": "HF₂⁻ + NH₄⁺ + 3 H₂O", "highest_filled_eV": -11.541}}, "mechanism": "associative: the centre takes a new group, and the bond breaks afterwards", "lowest_path_found": [{"point": "the reactants' complex", "molecules": "Si₂H₄F₂ + HF₂⁻ + NH₄⁺ + 3 H₂O", "free_energy_at_25_C_kJ_per_mol": {"ωB97M-V": 22.7, "PBE0-D3(BJ)": 28.4, "r²SCAN-D4": 22.9, "LC-ωPBE-D3(BJ)": 25.7, "CCSD(T)": 28.9, "ωB97M-V in C-PCM": 23.6}, "energy_without_thermal_terms_by_ωB97M-V_kJ_per_mol": -35.3, "centre": "Si2", "centre's_charge": 1.32, "centre's_neighbours": [{"atoms": "Si2–H5", "group": "H, which leaves", "length_ang": 1.465, "bond_order": 0.88, "charge": -0.19}, {"atoms": "Si2–F1", "group": "F", "length_ang": 1.633, "bond_order": 0.6, "charge": -0.6, "hydrogen_bonds_accepted": 0, "angle_from_the_leaving_atom": 107}, {"atoms": "Si2–F3", "group": "F", "length_ang": 1.637, "bond_order": 0.6, "charge": -0.6, "hydrogen_bonds_accepted": 0, "angle_from_the_leaving_atom": 105}, {"atoms": "Si2–Si4", "group": "SiH₃", "length_ang": 2.336, "bond_order": 0.95, "charge": 0.36, "angle_from_the_leaving_atom": 125}]}, {"point": "held point 1", "what": "No lower saddle was found for this part, in which Si2–F6 forms. In its place this is the structure relaxed with Si2–F6 held apart, from which DFT falls to the bonded side when it's let go.", "force_left_on_that_bond_eV_per_ang": 0.15, "free_energy_at_25_C_kJ_per_mol": {"ωB97M-V": 31.0, "PBE0-D3(BJ)": 31.9, "r²SCAN-D4": 29.9, "LC-ωPBE-D3(BJ)": 32.0, "CCSD(T)": 34.2, "ωB97M-V in C-PCM": 32.7}, "energy_without_thermal_terms_by_ωB97M-V_kJ_per_mol": -17.5, "centre": "Si2", "centre's_charge": 1.33, "centre's_neighbours": [{"atoms": "Si2–H5", "group": "H, which leaves", "length_ang": 1.474, "bond_order": 0.89, "charge": -0.18}, {"atoms": "Si2–F1", "group": "F", "length_ang": 1.624, "bond_order": 0.62, "charge": -0.59, "hydrogen_bonds_accepted": 0, "angle_from_the_leaving_atom": 106}, {"atoms": "Si2–F3", "group": "F", "length_ang": 1.622, "bond_order": 0.63, "charge": -0.59, "hydrogen_bonds_accepted": 0, "angle_from_the_leaving_atom": 107}, {"atoms": "Si2–Si4", "group": "SiH₃", "length_ang": 2.35, "bond_order": 0.95, "charge": 0.36, "angle_from_the_leaving_atom": 120}, {"atoms": "Si2–F6", "group": "F", "length_ang": 3.275, "bond_order": 0, "charge": -0.62, "hydrogen_bonds_accepted": 2, "angle_from_the_leaving_atom": 72}], "other_imaginary_modes_counted_as_real_per_cm": ["27i"]}, {"point": "intermediate 1", "what": "an adduct", "molecules": "Si₂H₄F₃⁻ + HF + NH₄⁺ + 3 H₂O", "free_energy_at_25_C_kJ_per_mol": {"ωB97M-V": -5.1, "PBE0-D3(BJ)": -3.4, "r²SCAN-D4": -7.5, "LC-ωPBE-D3(BJ)": -4.3, "CCSD(T)": 1.8, "ωB97M-V in C-PCM": -1.0}, "energy_without_thermal_terms_by_ωB97M-V_kJ_per_mol": -61.1, "centre": "Si2", "centre's_charge": 1.34, "centre's_neighbours": [{"atoms": "Si2–H5", "group": "H, which leaves", "length_ang": 1.479, "bond_order": 0.87, "charge": -0.21}, {"atoms": "Si2–F1", "group": "F", "length_ang": 1.774, "bond_order": 0.43, "charge": -0.64, "hydrogen_bonds_accepted": 1, "angle_from_the_leaving_atom": 89}, {"atoms": "Si2–F3", "group": "F", "length_ang": 1.752, "bond_order": 0.45, "charge": -0.63, "hydrogen_bonds_accepted": 1, "angle_from_the_leaving_atom": 90}, {"atoms": "Si2–Si4", "group": "SiH₃", "length_ang": 2.353, "bond_order": 0.92, "charge": 0.28, "angle_from_the_leaving_atom": 128}, {"atoms": "Si2–F7", "group": "F", "length_ang": 1.669, "bond_order": 0.56, "charge": -0.58, "hydrogen_bonds_accepted": 1, "angle_from_the_leaving_atom": 115}], "imaginary_modes_counted_as_real_per_cm": ["13i"]}, {"point": "saddle 1", "what": "Between the two ends of its descents, Si2–F7 forms and H21 moves from F7 to O11.", "unstable_mode_per_cm": "154i", "that_mode_mostly_changes": ["Si2–F7", "F7–H21"], "free_energy_at_25_C_kJ_per_mol": {"ωB97M-V": 25.7, "PBE0-D3(BJ)": 36.6, "r²SCAN-D4": 23.3, "LC-ωPBE-D3(BJ)": 32.4, "CCSD(T)": 43.0, "ωB97M-V in C-PCM": 36.5}, "energy_without_thermal_terms_by_ωB97M-V_kJ_per_mol": -38.7, "centre": "Si2", "centre's_charge": 1.36, "centre's_neighbours": [{"atoms": "Si2–H5", "group": "H, which leaves", "length_ang": 1.483, "bond_order": 0.81, "charge": -0.26}, {"atoms": "Si2–F1", "group": "F", "length_ang": 1.781, "bond_order": 0.42, "charge": -0.64, "hydrogen_bonds_accepted": 1, "angle_from_the_leaving_atom": 89}, {"atoms": "Si2–F3", "group": "F", "length_ang": 1.779, "bond_order": 0.43, "charge": -0.63, "hydrogen_bonds_accepted": 1, "angle_from_the_leaving_atom": 89}, {"atoms": "Si2–Si4", "group": "SiH₃", "length_ang": 2.355, "bond_order": 0.88, "charge": 0.28, "angle_from_the_leaving_atom": 159}, {"atoms": "Si2–F6", "group": "F", "length_ang": 1.688, "bond_order": 0.52, "charge": -0.64, "hydrogen_bonds_accepted": 0, "angle_from_the_leaving_atom": 99}, {"atoms": "Si2–F7", "group": "F", "length_ang": 2.216, "bond_order": 0.2, "charge": -0.62, "hydrogen_bonds_accepted": 1, "angle_from_the_leaving_atom": 80}], "other_changing_bonds": [{"atoms": "F7–H21", "length_ang": 1.252, "bond_order": 0.31}, {"atoms": "O11–H21", "length_ang": 1.115, "bond_order": 0.52}]}, {"point": "intermediate 2", "what": "an adduct", "molecules": "Si₂H₄F₄²⁻ + NH₄⁺ + H₃O⁺ + 2 H₂O", "free_energy_at_25_C_kJ_per_mol": {"ωB97M-V": 22.3, "PBE0-D3(BJ)": 34.0, "r²SCAN-D4": 20.0, "LC-ωPBE-D3(BJ)": 29.8, "CCSD(T)": 40.1, "ωB97M-V in C-PCM": 37.0}, "energy_without_thermal_terms_by_ωB97M-V_kJ_per_mol": -47.0, "centre": "Si2", "centre's_charge": 1.39, "centre's_neighbours": [{"atoms": "Si2–H5", "group": "H, which leaves", "length_ang": 1.498, "bond_order": 0.78, "charge": -0.29}, {"atoms": "Si2–F1", "group": "F", "length_ang": 1.789, "bond_order": 0.41, "charge": -0.64, "hydrogen_bonds_accepted": 1, "angle_from_the_leaving_atom": 89}, {"atoms": "Si2–F3", "group": "F", "length_ang": 1.788, "bond_order": 0.42, "charge": -0.63, "hydrogen_bonds_accepted": 1, "angle_from_the_leaving_atom": 89}, {"atoms": "Si2–Si4", "group": "SiH₃", "length_ang": 2.381, "bond_order": 0.83, "charge": 0.24, "angle_from_the_leaving_atom": 172}, {"atoms": "Si2–F6", "group": "F", "length_ang": 1.723, "bond_order": 0.48, "charge": -0.67, "hydrogen_bonds_accepted": 0, "angle_from_the_leaving_atom": 93}, {"atoms": "Si2–F7", "group": "F", "length_ang": 1.882, "bond_order": 0.35, "charge": -0.61, "hydrogen_bonds_accepted": 1, "angle_from_the_leaving_atom": 87}]}, {"point": "saddle 2", "what": "Between the two ends of its descents, Si2–H5 breaks and H15 moves from O10 to H5.", "unstable_mode_per_cm": "882i", "that_mode_mostly_changes": ["O10–H15", "H5–H15"], "free_energy_at_25_C_kJ_per_mol": {"ωB97M-V": 32.5, "PBE0-D3(BJ)": 34.5, "r²SCAN-D4": 11.0, "LC-ωPBE-D3(BJ)": 41.1, "CCSD(T)": 45.2, "ωB97M-V in C-PCM": 42.3}, "energy_without_thermal_terms_by_ωB97M-V_kJ_per_mol": -25.3, "centre": "Si2", "centre's_charge": 1.56, "centre's_neighbours": [{"atoms": "Si2–H5", "group": "H, which leaves", "length_ang": 1.675, "bond_order": 0.4, "charge": -0.28}, {"atoms": "Si2–F1", "group": "F", "length_ang": 1.72, "bond_order": 0.48, "charge": -0.61, "hydrogen_bonds_accepted": 1, "angle_from_the_leaving_atom": 88}, {"atoms": "Si2–F3", "group": "F", "length_ang": 1.743, "bond_order": 0.46, "charge": -0.62, "hydrogen_bonds_accepted": 1, "angle_from_the_leaving_atom": 89}, {"atoms": "Si2–Si4", "group": "SiH₃", "length_ang": 2.384, "bond_order": 0.83, "charge": 0.23, "angle_from_the_leaving_atom": 86}, {"atoms": "Si2–F6", "group": "F", "length_ang": 1.69, "bond_order": 0.51, "charge": -0.64, "hydrogen_bonds_accepted": 0, "angle_from_the_leaving_atom": 177}, {"atoms": "Si2–F7", "group": "F", "length_ang": 1.746, "bond_order": 0.45, "charge": -0.62, "hydrogen_bonds_accepted": 1, "angle_from_the_leaving_atom": 85}], "other_changing_bonds": [{"atoms": "H5–H15", "length_ang": 1.0, "bond_order": 0.38}, {"atoms": "O10–H15", "length_ang": 1.234, "bond_order": 0.42}]}, {"point": "the products' complex", "molecules": "Si₂H₃F₄⁻ + NH₄⁺ + H₂ + 3 H₂O", "free_energy_at_25_C_kJ_per_mol": {"ωB97M-V": -119.9, "PBE0-D3(BJ)": -102.6, "r²SCAN-D4": -119.6, "LC-ωPBE-D3(BJ)": -110.3, "CCSD(T)": -118.3, "ωB97M-V in C-PCM": -115.6}, "energy_without_thermal_terms_by_ωB97M-V_kJ_per_mol": -153.4, "centre": "Si2", "centre's_charge": 1.68, "centre's_neighbours": [{"atoms": "Si2–H5", "group": "H₂, which leaves", "length_ang": 5.886, "bond_order": 0, "charge": 0.01}, {"atoms": "Si2–F1", "group": "F", "length_ang": 1.643, "bond_order": 0.59, "charge": -0.6, "hydrogen_bonds_accepted": 0}, {"atoms": "Si2–F3", "group": "F", "length_ang": 1.737, "bond_order": 0.47, "charge": -0.62, "hydrogen_bonds_accepted": 1}, {"atoms": "Si2–Si4", "group": "SiH₃", "length_ang": 2.345, "bond_order": 0.9, "charge": 0.27}, {"atoms": "Si2–F6", "group": "F", "length_ang": 1.639, "bond_order": 0.6, "charge": -0.6, "hydrogen_bonds_accepted": 0}, {"atoms": "Si2–F7", "group": "F", "length_ang": 1.729, "bond_order": 0.47, "charge": -0.62, "hydrogen_bonds_accepted": 1}], "imaginary_modes_counted_as_real_per_cm": ["40i"]}], "barrier": {"at_25_C_kJ_per_mol": {"ωB97M-V": 37.6, "PBE0-D3(BJ)": 40.0, "r²SCAN-D4": 30.8, "LC-ωPBE-D3(BJ)": 45.4, "CCSD(T)": 45.2, "ωB97M-V in C-PCM": 43.3}, "range_over_the_methods_kJ_per_mol": 14.6, "that_range_as_percent_of_ωB97M-V's_barrier": 39, "by_ωB97M-V_it_runs": "from intermediate 1 to saddle 2", "its_parts_by_ωB97M-V_kJ_per_mol": {"energy_in_a_vacuum": 114.5, "the_continuum": -78.7, "zero_point_energy": -3.6, "thermal_enthalpy": -3.6, "minus_T_times_entropy": 8.9}, "the_same_rise_by_the_structures'_B3LYP-D4_kJ_per_mol": 52.3}, "rates": [{"celsius": 25, "barrier_by_ωB97M-V_kJ_per_mol": 37.6, "log10_of_the_rate_per_second_with_1_mol_per_L_of_etchant_with_its_parts_together": {"ωB97M-V": 6.2, "PBE0-D3(BJ)": 5.8, "r²SCAN-D4": 7.4, "LC-ωPBE-D3(BJ)": 4.8, "CCSD(T)": 4.9, "ωB97M-V in C-PCM": 5.2}}, {"celsius": 80, "barrier_by_ωB97M-V_kJ_per_mol": 42.8, "log10_of_the_rate_per_second_with_1_mol_per_L_of_etchant_with_its_parts_together": {"ωB97M-V": 6.5, "PBE0-D3(BJ)": 5.9, "r²SCAN-D4": 7.1, "LC-ωPBE-D3(BJ)": 5.3, "CCSD(T)": 4.7, "ωB97M-V in C-PCM": 5.1}}], "net_reaction": {"about": "That bond's reaction with the neutral reagent, between separate molecules in the continuum with no explicit water, each at 1 mol/L but for water, which is pure. Against eight measured equilibria, ωB97M-V's net reactions are 28 kJ/mol (109%) too favourable for the four in which HF replaces a borate's OH, and 6 (47%) off on average for the rest. Against the NBS tables (Wagman et al., J. Phys. Chem. Ref. Data 11, Suppl. 2, 1982), ωB97M-V in SMD hydrates a lone HF 14 kJ/mol (43%) too weakly, and a water 4 kJ/mol (16%) too strongly, which by itself makes the side with HF too high.", "smiles": "F + F[SiH](F)[SiH3] >> F[Si](F)(F)[SiH3] + [H][H]", "free_energy_at_25_C_kJ_per_mol": {"ωB97M-V": -122.0, "PBE0-D3(BJ)": -112.6, "r²SCAN-D4": -129.6, "LC-ωPBE-D3(BJ)": -115.4, "CCSD(T)": -121.9, "ωB97M-V in C-PCM": -126.8}, "energy_without_thermal_terms_by_ωB97M-V_kJ_per_mol": -117.6}, "other_saddles_or_held_points": {"about": "These are the structures' own B3LYP-D4 energies, with no thermal terms, above the reactants' complex. None is on the paths above.", "list": [{"between": ["intermediate 1", "an adduct"], "is_a_saddle": true, "energy_kJ_per_mol": 24.2, "changing_bonds_ang": ["Si–O 2.52"]}, {"between": ["the products' complex", "intermediate 1"], "is_a_saddle": true, "energy_kJ_per_mol": 49.8, "changing_bonds_ang": ["Si–H 1.78", "H–H 0.97", "F–H 1.19"]}, {"between": ["the products' complex", "an adduct"], "is_a_saddle": true, "energy_kJ_per_mol": 53.7, "changing_bonds_ang": ["Si–H 1.71", "H–H 0.95", "F–H 1.21"]}]}, "starts_in_the_search": 8688, "series": ["Si–H, with F or SiH₃ on the centre, in which what changes is the number of SiH₃ groups on the centre", "Si(SiH₃)–H, with H or F on the centre, in which what changes is the number of F groups on the centre", "Si(SiH₃)F₂–H with each etchant"], "structures_ang": {"the separate cluster": ["F 0.744 1.172 1.769", "Si -0.167 1.025 0.436", "F 0.447 2.118 -0.592", "Si 0.087 -1.126 -0.465", "H -1.520 1.492 0.795", "H -0.664 -1.192 -1.743", "H 1.530 -1.375 -0.700", "H -0.457 -2.113 0.500"], "the reactants' complex": ["F 0.077 -0.222 3.172", "Si 0.710 -0.910 1.834", "F 2.109 -1.499 2.446", "Si -0.604 -2.732 1.193", "H 1.117 0.182 0.946", "F 1.823 -2.017 -0.534", "F 0.977 -0.510 -2.089", "N 1.474 2.031 -1.301", "O -1.573 0.246 0.820", "O -1.643 -0.237 -1.841", "O -0.425 2.720 0.661", "H -1.061 -2.625 -0.209", "H -1.794 -2.799 2.084", "H 0.170 -3.990 1.364", "H -0.925 1.874 0.779", "H 1.296 1.045 -1.619", "H 2.407 2.089 -0.880", "H 1.437 2.666 -2.106", "H 0.755 2.319 -0.591", "H -1.698 0.058 -0.148", "H -2.435 0.099 1.236", "H 1.450 -1.352 -1.237", "H -1.887 0.551 -2.349", "H -1.083 3.366 0.364", "H -0.670 -0.351 -1.992"], "held point 1": ["F 3.993 1.094 1.052", "Si 2.508 1.139 0.395", "F 2.703 0.422 -1.046", "Si 1.855 3.378 0.108", "H 1.678 0.234 1.212", "F -0.613 1.530 -0.517", "F -1.347 1.092 1.604", "N -1.662 -1.642 1.403", "O -2.977 -1.692 -1.137", "O 0.654 -2.533 -0.012", "O -0.458 -0.755 -1.798", "H 0.781 3.712 1.073", "H 1.410 3.601 -1.287", "H 3.038 4.234 0.385", "H -0.990 1.319 0.579", "H -2.012 -2.143 2.225", "H -1.557 -0.626 1.611", "H -0.742 -2.028 1.100", "H -2.317 -1.750 0.599", "H -2.115 -1.403 -1.521", "H -3.143 -2.568 -1.516", "H 1.533 -2.254 0.283", "H 0.400 -1.892 -0.719", "H -0.481 0.142 -1.370", "H -0.141 -0.610 -2.702"], "intermediate 1": ["F -0.127 -2.472 0.804", "Si -0.956 -1.751 -0.588", "F -1.832 -1.029 -1.923", "Si 1.133 -0.981 -1.349", "H -1.604 -3.052 -0.859", "F 1.037 1.377 2.636", "F -1.785 -0.759 0.467", "N 1.491 -1.351 2.740", "O -1.662 1.482 -2.946", "O -0.089 2.778 -1.138", "O -0.813 1.742 1.191", "H 1.072 -0.121 -2.561", "H 2.012 -2.142 -1.664", "H 1.808 -0.208 -0.269", "H -0.637 2.320 -1.826", "H 0.865 -1.796 2.036", "H 0.831 2.578 -1.369", "H 2.468 -1.558 2.505", "H 1.286 -1.725 3.673", "H -1.780 0.574 -2.591", "H -0.514 2.130 0.313", "H 1.343 -0.318 2.734", "H -2.553 1.862 -2.971", "H -1.215 0.877 0.974", "H 0.218 1.544 1.981"], "saddle 1": ["F 2.204 -0.388 -0.617", "Si 0.884 0.504 -1.413", "F -0.541 1.318 -2.098", "Si 0.777 -1.126 -3.110", "H 0.614 1.185 -0.124", "F 1.951 1.618 -2.096", "F -0.477 -0.978 -0.483", "N 1.405 -1.456 1.774", "O -2.363 2.222 -0.358", "O -0.234 0.553 3.058", "O -1.928 0.079 1.058", "H 1.265 -2.472 -2.681", "H 1.606 -0.781 -4.310", "H -0.600 -1.345 -3.645", "H -0.539 0.381 3.964", "H 2.182 -1.778 2.359", "H 0.144 1.447 3.079", "H 0.864 -0.725 2.280", "H 0.785 -2.246 1.567", "H -1.733 1.972 -1.076", "H -1.253 -0.443 0.340", "H 1.764 -1.067 0.874", "H -3.235 2.263 -0.780", "H -1.363 0.320 1.847", "H -2.180 0.944 0.591"], "intermediate 2": ["F 2.143 -0.556 -0.607", "Si 0.813 0.375 -1.359", "F -0.584 1.264 -2.033", "Si 0.812 -1.090 -3.236", "H 0.685 1.170 -0.096", "F 1.926 1.490 -2.055", "F -0.381 -0.855 -0.581", "N 1.405 -1.472 1.846", "O -2.394 2.170 -0.319", "O -0.242 0.617 3.032", "O -1.925 0.111 1.100", "H 1.290 -2.478 -2.929", "H 1.671 -0.657 -4.388", "H -0.541 -1.297 -3.851", "H -0.551 0.500 3.946", "H 2.208 -1.739 2.426", "H 0.147 1.507 3.001", "H 0.869 -0.717 2.317", "H 0.796 -2.288 1.724", "H -1.761 1.917 -1.037", "H -1.301 -0.354 0.427", "H 1.732 -1.142 0.908", "H -3.272 2.183 -0.733", "H -1.341 0.362 1.886", "H -2.204 0.979 0.613"], "saddle 2": ["F 1.343 0.648 -0.703", "Si -0.055 0.104 -1.544", "F 0.730 -1.442 -1.717", "Si -2.062 -0.789 -2.469", "H -0.660 -0.399 -0.065", "F 0.560 0.682 -3.008", "F -0.802 1.637 -1.167", "N -0.939 2.333 1.495", "O 1.969 -2.694 0.344", "O 0.368 -1.158 1.768", "O 1.639 1.195 1.916", "H -3.176 0.198 -2.638", "H -1.895 -1.415 -3.820", "H -2.638 -1.873 -1.610", "H -0.202 -0.731 0.760", "H -0.977 2.140 0.471", "H -1.108 3.328 1.673", "H -1.655 1.776 1.975", "H 0.004 2.059 1.841", "H 1.587 -2.344 -0.492", "H 1.775 -3.644 0.340", "H 1.013 -1.817 1.361", "H 0.916 -0.373 2.038", "H 1.778 1.117 0.948", "H 2.487 1.463 2.303"], "the products' complex": ["F 1.755 1.285 -0.237", "Si 0.770 1.516 -1.532", "F 1.486 0.133 -2.302", "Si -1.333 0.505 -1.766", "H -1.108 -3.459 0.988", "F 1.445 2.479 -2.674", "F 0.111 2.916 -0.760", "N 1.422 -1.105 1.488", "O 1.557 -2.317 -1.062", "O -1.111 -0.084 2.075", "O -1.011 2.629 1.729", "H -2.437 1.262 -1.121", "H -1.649 0.370 -3.215", "H -1.307 -0.865 -1.188", "H -1.031 -2.910 0.467", "H 1.446 -1.611 0.571", "H 0.454 -0.746 1.682", "H 1.716 -1.735 2.241", "H 2.067 -0.309 1.440", "H 1.527 -1.496 -1.596", "H 0.722 -2.771 -1.256", "H -1.132 0.894 1.924", "H -1.830 -0.445 1.533", "H -1.881 3.057 1.734", "H -0.646 2.807 0.837"]}, "run_times": ["search by a learned potential (OrbMol-v2) plus a model of solvation (25 atoms): 657 s on 32 vCPUs (AMD EPYC).", "convergence of saddles, with the descents to their ends, by B3LYP-D4 in C-PCM water, in PySCF, 6 runs (25 atoms): 618 to 1,418 s each on 8 vCPUs (AMD EPYC, Intel Xeon).", "relaxation of the lowest candidates by B3LYP-D4 in C-PCM water, in PySCF, 5 runs (25 atoms): 41 to 721 s each on 8 vCPUs (Intel Xeon).", "vibrations by B3LYP-D4 in C-PCM water, in PySCF, 8 runs (17 to 25 atoms): 161 to 919 s each on 16 vCPUs (AMD EPYC, Intel Xeon).", "def2-TZVPD single points in PySCF, in four functionals in SMD water, and in ωB97M-V also in C-PCM and a vacuum, 14 runs (2 to 25 atoms): 5 to 904 s each on 4 vCPUs (AMD EPYC, Intel Xeon).", "search by a learned potential (OrbMol-v2) plus a model of solvation, 4 runs (2 to 8 atoms): 11 to 22 s each on 4 vCPUs (AMD EPYC).", "relaxation of the lowest candidates by B3LYP-D4 in C-PCM water, in PySCF, 5 runs (2 to 17 atoms): 12 to 150 s each on 4 vCPUs (AMD EPYC).", "vibrations by B3LYP-D4 in C-PCM water, in PySCF, 4 runs (2 to 8 atoms): 4 to 79 s each on 4 vCPUs (AMD EPYC, Intel Xeon).", "search by a learned potential (OrbMol-v2) plus a model of solvation (17 atoms): 483 s on 16 vCPUs (AMD EPYC)."]}